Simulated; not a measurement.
{"formula": "Sr7Ru6O21", "space_group": "R3", "property": "surface energy and work function", "of": {"face": "(0 1 -1 2)", "terminations": ["SrO (out of SrO2), with O (out of SrO2) at 0.33 Å and Ru at 0.68 Å beneath it as cut", "SrO (out of SrO2), with O (out of SrO2) at 0.33 Å and Ru at 0.68 Å beneath it as cut"]}, "method": {"name": "r²SCAN on a slab", "program": "dft", "known_error": "In our r²SCAN tests on four faces of Fe and Ni, work functions were 0.25 to 1.0 eV too low, and Fe's mean surface energy matched measurement; other magnets' are untested."}, "notes": ["The slab was started in the crystal's magnetic order, and no other was tried at the face.", "The surface stress is rough: in our test on one face of a metal, it went from 0.8 to 1.9 N/m with the mesh and the thickness.", "The moments are sizes, for each element's outermost atoms, however deep those lie. Each is within a sphere whose radius is about 0.4 of its atom's shortest bond, so a change in that bond at the face changes the value by that alone.", "The cut isn't flat, but goes round some atoms.", "The cut breaks 29.0 Sr–O (2.53 to 3.04 Å) and 6.7 Ru–O (1.95 to 2.11 Å) bonds per nm², for the two new faces together.", "The slab's two sides end in the same planes, but their atoms may lie differently, so its energy and stress are their means, and any pair of numbers has one for each.", "The slab is bare and stoichiometric. A learned potential (PET-OMat) chose its cut and starting positions, from which r²SCAN relaxed it, with its middle held. A reconstruction may have been missed, and no other thickness was tried.", "The remaining notes are on the crystal's structure and ground state.", "Without a U, r²SCAN can turn an insulating oxide or halide with moments into a metal.", "r²SCAN can give a metal moments that are too large, or that the real one lacks, and can choose the wrong order."], "caution": "Some of these results are doubtful; see the notes after them.", "values": {"mean_surface_energy_J_per_m2": 1.18, "work_function_eV": [3.77, 3.71], "mean_tensile_surface_stress_averaged_over_directions_N_per_m": 0.1, "outer_atoms_move_out_from_slab_middle_A": [{"Sr": -0.24, "O": -0.1}, {"O": -0.09, "Sr": -0.27}], "moment_within_spheres_of_topmost_atoms_μB": [{"Ru": 1.1}, {"Ru": 0.03}], "their_moment_within_spheres_in_the_crystal_μB": [{"Ru": 1.12}, {"Ru": 1.12}]}, "structure": {"cell": {"a": 5.566, "c": 47.293}, "sites": [["Sr", "3a", 0, 0, 0], ["Sr", "3a", 0, 0, 0.0852], ["Sr", "3a", 0, 0, 0.2323], ["Sr", "3a", 0, 0, 0.468], ["Sr", "3a", 0, 0, 0.6156], ["Sr", "3a", 0, 0, 0.7021], ["Sr", "3a", 0, 0, 0.8503], ["Ru", "3a", 0, 0, 0.1601], ["Ru", "3a", 0, 0, 0.3055], ["Ru", "3a", 0, 0, 0.3956], ["Ru", "3a", 0, 0, 0.5405], ["Ru", "3a", 0, 0, 0.7788], ["Ru", "3a", 0, 0, 0.9222], ["O", "9b", 0.0034, 0.5333, 0.991], ["O", "9b", 0.004, 0.4616, 0.6107], ["O", "9b", 0.0035, 0.5483, 0.4705], ["O", "9b", 0.1215, 0.3348, 0.1841], ["O", "9b", 0.1241, 0.7883, 0.5641], ["O", "9b", 0.128, 0.3361, 0.4234], ["O", "9b", 0.1371, 0.8003, 0.0431]], "relaxed_in": "r²SCAN", "starting_structure": "a guess, made by putting other elements into another crystal's structure, and relaxing or resizing it with learned potentials", "slab": {"atoms": 102, "thickness_A": 14.2, "surface_cell": {"a": 5.57, "b": 16.09, "gamma": 90.0}}}, "ground_state": {"method": "r²SCAN", "program": "dft", "energy_above_hull_meV_per_atom": 4, "magnetic_order": "ferrimagnetic"}, "notes_on_the_results": {"notes": ["Relaxing moves O atoms by up to 1.5 Å, so the values are of a face that has rearranged, and may no longer end as it was cut.", "Another cut of this face gives 1.23 J/m², as the mean of its two sides.", "The remaining notes are on the crystal's structure and ground state.", "The crystal's structure is within 0.1 Å of space group R32.", "The crystal's relaxation began in space group R-3 with 34 atoms in the primitive cell, and didn't keep that symmetry.", "The ground state leaves out spin–orbit coupling, which is strong on Ru, and can change or remove the moments, and with them the order and any gap."]}, "run_times": {"this_property": ["The learned potential PET-OMat, first guess at the structure, which DFT may not use (34 atoms): 10 s on 4 vCPUs (AMD EPYC).", "The learned potential PET-OMat, screening and relaxations of candidate slabs, 6 runs: from 8 s (at most 96 atoms) to 9.6 min (at most 163 atoms, 12 faces) on 16 vCPUs, summing to 18 min.", "r²SCAN relaxation in a fixed cell, 4 runs (spin-polarised, cell with vacuum): from 50 s (34 atoms, 49 k-points, 6 steps) to 29 min (102 atoms, 21 k-points, 15 steps) on 16 vCPUs (AMD EPYC), summing to 65 min.", "r²SCAN single point, 7 runs (spin-polarised): from 62 s (34 atoms, 100 k-points, cell with vacuum) to 19 min (102 atoms, 40 k-points, cell with vacuum) on 16 vCPUs (AMD EPYC), summing to 73 min.", "Together these used 42 vCPU-hours.", "These runs were for 4 cuts of its faces together."]}}